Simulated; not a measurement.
{"formula": "Ba2CaB6O12", "space_group": "R-3", "property": "pair of antisites", "of": {"defect": "Ba and Ca on each other's sites", "charge": 0}, "method": {"name": "r²SCAN supercell, relaxed in a fixed cell", "program": "dft", "known_error": "It wasn't checked against measurement; in our tests larger cells changed it by up to 0.52 eV, and may change it by more where the two atoms aren't neighbours or leave their sites."}, "notes": ["Two nearby atoms of unlike elements, from among B, Ba and Ca, were exchanged in a supercell of 84 atoms that repeats every 10.2 Å, and all atoms were relaxed in the fixed cell.", "Only the neutral defect was calculated, though in a crystal with a gap a charged one may cost less.", "The remaining notes are on the crystal's structure and ground state.", "The gap in r²SCAN is typically 20 to 30% too narrow, by our tests."], "structure": {"cell": {"a": 7.174, "c": 17.61}, "sites": [["Ba", "6c", 0, 0, 0.2084], ["Ca", "3a", 0, 0, 0], ["B", "18f", 0.0462, 0.218, 0.5839], ["O", "18f", 0.0009, 0.25, 0.9131], ["O", "18f", 0.0442, 0.2104, 0.4142]], "relaxed_in": "r²SCAN", "starting_structure": "a measured one from the Crystallography Open Database"}, "values": {"energy_to_exchange_two_nearby_atoms_eV": 1.48}, "ground_state": {"method": "r²SCAN", "program": "dft", "energy_above_hull_meV_per_atom": 0, "magnetic_order": "none"}, "notes_on_the_results": {"notes": ["The cheapest pair that stays exchanged is Ba–Ca (3.67 Å), whose exchange takes 1.48 eV.", "The mean distance to the atoms that were nearest to each site goes from 2.86 to 2.71 Å with Ca on Ba's site (9 O, which end at 2.41 to 3.08 Å) and from 2.35 to 2.65 Å with Ba on Ca's site (6 O). Those atoms are each site's nearest before the swap, and needn't be so afterwards. The distances that shorten by 0.4 Å or more, to under 3.6 Å, are 3 O–O from 3.93 to 3.52 Å.", "The crystal's gap in r²SCAN is 5.71 eV, and the swap leaves no level deep in it, and no free electrons or holes.", "A learned potential (PET-OMat) gave DFT its first guess, and found no other low minimum by pushing the atoms around this pair, leaving aside any in which it goes back. B–Ba (3.59 Å) doesn't count, since on relaxing one of the two atoms goes back to its own site. Further pairs were relaxed only with that potential, which puts B–Ca (3.18 Å) higher, though it can misrank them, but can't rule out B–Ba (3.30 Å)."]}, "run_times": {"this_property": ["The learned potential PET-OMat, relaxations of a supercell with an antisite pair (84 atoms, 4 defect positions): 4.6 min on 16 vCPUs (AMD EPYC).", "r²SCAN relaxation in a fixed cell, 3 runs (84 atoms, 2×2×2 k-mesh): from 16 s (5 steps) to 2.0 min (21 steps) on 16 vCPUs (AMD EPYC), summing to 2.7 min.", "r²SCAN single point, 5 runs (84 atoms): from 19 s to 35 s (both of those: 2×2×2 k-mesh, spin-polarised) on 16 vCPUs (AMD EPYC), summing to 2.2 min.", "r²SCAN single point, 2 runs (21 atoms): 6 s (32 k-points) and 11 s (108 k-points) on 4 vCPUs (AMD EPYC).", "Together these used 2.6 vCPU-hours.", "Its runs, timed or not, include those on the perfect crystal."]}}